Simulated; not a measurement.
{"formula": "Sr3Te2S", "space_group": "P-3m1", "property": "refractive index and optical absorption", "method": {"name": "r²SCAN+rVV10 by independent particles, moved to HSE06's gap, without excitons, local fields, phonons or spin–orbit coupling", "program": "dft", "known_error": "In our tests on 54 crystals with direct gaps over 1.2 eV, it missed the refractive index measured below the gap by 3% on average, while Abbe numbers were about a quarter too high, and absorption near the edge was often only half the measured."}, "notes": ["If p, d or f levels of Te form a band edge, spin–orbit coupling mixes them, which can shrink the spread between polarisations.", "The onsets share the error of HSE06's gap. In our tests on 150 semiconductors to which it gave 1 to 4 eV, HSE06 missed the measured gap by 0.3 eV on average, and was up to about 1 eV too narrow in ionic ones.", "The remaining notes are on the crystal's structure and ground state.", "The gap in r²SCAN+rVV10 is typically 20 to 30% too narrow, by our tests.", "With spin–orbit coupling a gap in r²SCAN+rVV10 is usually too narrow, so it needn't be nearer the real one than the gap without."], "caution": "Some of these results are doubtful; see the notes after them.", "structure": {"cell": {"a": 4.55, "c": 11.216}, "sites": [["Sr", "1a", 0, 0, 0], ["Sr", "2d", "1/3", "2/3", 0.3537], ["Te", "2d", "1/3", "2/3", 0.8233], ["S", "1b", 0, 0, 0.5]], "relaxed_in": "r²SCAN+rVV10", "starting_structure": "a calculated one from the Open Quantum Materials Database"}, "values": {"refractive_index_at_long_wavelengths": 2.27, "electronic_permittivity": 5.14, "refractive_index_at_589_nm": 2.41, "refractive_index_at_589_nm_by_polarisation": {"across c": 2.41, "along c": 2.42}, "birefringence_at_long_wavelengths": 0.012, "birefringence_at_589_nm": 0.007, "abbe_number": null, "onset_of_direct_absorption_at_1_per_μm_eV": 3.13, "onset_above_band_gap_eV": 0.73, "onset_of_direct_absorption_at_10_per_μm_eV": 3.45, "direct_absorption_at_589_nm_per_μm": 0, "efficiency_of_an_ideal_solar_cell_0.5_μm_thick_by_direct_absorption_percent": 2.3}, "ground_state": {"method": "r²SCAN+rVV10", "program": "dft", "energy_above_hull_meV_per_atom": 37, "magnetic_order": "none"}, "notes_on_the_results": {"notes": ["Every transition is moved up by 0.46 eV, which makes the least direct gap 3.13 eV, as in HSE06. The band gap in HSE06 is 2.40 eV, and without phonons nothing is absorbed between the two.", "The transition across r²SCAN+rVV10's least direct gap, at M, is allowed: its Kane energy 2|p|²/m is 1.87 eV, as a mean over polarisations (2.8 across c and 0.00 along c).", "Some polarisation reaches 1 per μm at 3.13 eV, and at 3.41 eV all of them do, a spread of 0.27 eV. By axis, it is first reached at 3.13 eV across c and 3.41 eV along c.", "Up to 10 eV, the mean ε₂, smoothed, has a peak of 7.9 at 6.2 eV.", "The mean index rises by 0.1297 from 656 to 486 nm, for an Abbe number of 10.9, which doesn't count, since with phonons the crystal would absorb some of that light across its indirect gap.", "Sunlight (AM1.5G) offers 7.5 mA/cm² above the band gap of 2.40 eV, of which a film 500 nm thick on a mirror, with no reflection at its front, absorbs 1.2 by direct transitions. With only the radiative loss of a perfect absorber with that gap, a film's efficiency would be 2.3%. With so indirect a gap a real film also absorbs with a phonon's help, as silicon does, and could be far more efficient.", "Spin–orbit coupling, which is left out, narrows the least direct gap by 0.13 eV, and may move the onsets by as much."]}, "run_times": {"this_property": ["HSE06 single point with band energies (6 atoms, 50 k-points, bands at 1 k-point): 15 s on 16 vCPUs (AMD EPYC).", "r²SCAN+rVV10 single point with independent-particle optics, 2 runs (6 atoms, 72 k-points): 14 s (1 k-point for the optics, 30 empty bands) and 3.0 min (51 empty bands) on 4 vCPUs (AMD EPYC).", "Together these used 17 vCPU-minutes."]}}